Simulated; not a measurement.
{"formula": "Na2GeOS2", "space_group": "Cmc2_1", "property": "relaxed structure and formation energy", "method": {"name": "r²SCAN", "program": "dft", "known_error": "On compounds other than oxides and halides in our tests, it missed measured formation enthalpies by 0.06 eV per atom and volumes by 1.6% on average. Its competing phases and elements may have used any of our builds. Put on one zero, their energies agreed within 0.13 meV per atom in nine of ten, but about one magnetic run in fifty ended in another state."}, "notes": ["A learned potential took the relaxation's first steps, and DFT finished it. No distortion of lower symmetry was looked for, except any that an order of spins or orbitals brings, so the crystal may be unstable against one.", "The hull is built from a list of measured and predicted phases of these elements, in the same method. Most of those were relaxed by a learned potential and then loosely by DFT, which in a few left the potential's cell as it was.", "Our list of phases has no other structure of this formula, so none was compared.", "The gap in r²SCAN is typically 20 to 30% too narrow, by our tests."], "structure": {"cell": {"a": 13.389, "b": 6.821, "c": 5.472}, "sites": [["Na", "8b", 0.1478, 0.1954, 0], ["Ge", "4a", 0, 0.366, 0.4284], ["O", "4a", 0, 0.4026, 0.0933], ["S", "8b", 0.1404, 0.2233, 0.5029]], "relaxed_in": "r²SCAN", "before_relaxation": {"source": "a calculated one, made by putting other elements into a structure from the Materials Project or the Crystallography Open Database and relaxing it with the learned potential PET-OMat", "space_group": "Cmc2_1", "cell": {"a": 13.379, "b": 7.104, "c": 5.502}, "sites": [["Na", "8b", 0.1462, 0.1869, 0], ["Ge", "4a", 0, 0.367, 0.4328], ["O", "4a", 0, 0.4062, 0.095], ["S", "8b", 0.1404, 0.2223, 0.503]]}}, "values": {"formation_energy_eV_per_atom": -1.335, "energy_above_hull_meV_per_atom": 0, "cohesive_energy_eV_per_atom": 3.8, "band_gap_eV": 3.03, "gap_is_direct": false, "least_direct_gap_eV": 3.4, "density_g_per_cm3": 2.64, "volume_Å3_per_atom": 20.82, "magnetic_order": "none", "dimensions_of_bonding": 3, "is_polar": true, "nearest_neighbours_Å": {"Ge–O": 1.82, "Ge–S": 2.16, "Na–O": 2.48}, "neighbours": {"Na": "1 O at 2.48 Å and 4 S at 2.73 to 2.89 Å", "Ge": "2 O at 1.82 and 1.85 Å (112° apart) and 2 S at 2.16 Å [GeO₂S₂ tetrahedron, angles 104 to 121°]", "O": "2 Ge at 1.82 and 1.85 Å (127° apart) and 2 Na at 2.48 Å", "S": "1 Ge at 2.16 Å and 4 Na at 2.73 to 2.89 Å"}, "shortest_distances_of_other_pairs_Å": {"Na–Ge": 3.28, "Ge–Ge": 3.29, "Na–Na": 3.82}, "lowest_mixture_of_other_formulas": [{"formula": "Na6Ge2S7", "space_group": "C2/c", "share_of_atoms": 0.714, "formation_energy_eV_per_atom": -1.096, "structure_is_from": "the Materials Project"}, {"formula": "Na4Ge9O20", "space_group": "I4_1/a", "share_of_atoms": 0.225, "formation_energy_eV_per_atom": -1.894, "structure_is_from": "the Materials Project"}, {"formula": "Na2GeO3", "space_group": "Cmc2_1", "share_of_atoms": 0.061, "formation_energy_eV_per_atom": -1.948, "structure_is_from": "the Materials Project"}], "energy_above_that_mixture_meV_per_atom": -8}, "notes_on_the_results": {"notes": ["Through its 1 O and 4 S, Na shares edges with 4 Na and 1 Ge, and corners with 5 Na (Na–O/S–Na 99 to 171°) and 4 Ge. Through its 2 O and 2 S, Ge shares edges with 2 Na, and corners with 8 Na and 2 Ge (Ge–O–Ge 127°).", "The formation energy is relative to bcc Na, diamond Ge, O₂ molecules and orthorhombic S₈.", "The relaxed crystal is itself among the listed phases, one from our own calculations.", "No moments survive from a start with parallel spins.", "The band gap is indirect, from the zone-boundary point k = (1, 0, 0) to Γ. The least direct gap lies at Γ. Here k is in the reciprocal axes of the conventional cell."]}, "run_times": {"relaxation_and_ground_state": ["The learned potential PET-MAD, first guess at the structure, which DFT may not use (12 atoms): 17 s on 4 vCPUs (Intel Xeon).", "r²SCAN single point, 2 runs (12 atoms): 16 s (48 k-points, spin-polarised) and 18 s (160 k-points) on 4 vCPUs.", "r²SCAN relaxation (12 atoms, 48 k-points, 5 steps): 12 s on 4 vCPUs (Intel Xeon 6975P-C).", "r²SCAN single point with band energies, 2 runs (12 atoms, 48 k-points): 13 s (bands at 8 k-points) and 22 s (bands at 57 k-points) on 4 vCPUs.", "Together these used 6.5 vCPU-minutes."]}}